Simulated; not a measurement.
{"title": "La dissolved in NbC", "series": ["Guests in NbC, on the Nb site", "La in conducting carbides, on a metal's site"], "method": "Plane-wave PAW DFT in our DFT code, in a neutral periodic cell of the ideal crystal, of fixed size, at 0 K, with no zero-point energy or spin–orbit coupling. The learned potential PET-OMat-S 1.0 proposed starting structures, and gives none of the values. r²SCAN relaxed them with quicker settings: a 2×2×2 k-mesh, a smearing of 0.2 eV, coarser grids, larger cores for a host's late metals, and plane waves that fade out around 390 eV. r²SCAN's energies are single points at those structures, on a 5×5×5 mesh (interpolated from a coarser one) with that cutoff at 390 eV and a search for lower electronic and magnetic states, and are extrapolated from a smearing of 0.1 eV to none. PBEsol, RPBE and optB86b-vdW gave single points on the coarse mesh, with spin only where r²SCAN has moments and with those structures stretched to each one's own lattice, and take r²SCAN's correction for the mesh.", "definitions": "A solution energy is that of putting one guest atom in the crystal, and is positive where that costs energy. The guest comes from double hexagonal close-packed La. A removed host atom goes to a reservoir at either of two limits. Each is where the host meets that pure element (body-centred cubic Nb; diamond) or, if that comes first, where the other element's vacancies cost nothing. Each method has its own limits, which are named as in r²SCAN. These are outer bounds, which ignore antisites, the host's other compounds and any that the guest would form. A relaxation volume is by how much the defect would swell a free crystal, from the cell's pressure. The strain energy is roughly what that swelling would take off the solution energy, and hasn't been taken off. A route's highest saddle includes the making of any vacancy, and so is its activation energy in equilibrium, along its easiest direction. Routes and sites that aren't listed aren't compared, and may be lower.", "known_errors": "These solution energies haven't been checked against measurements. In compounds, activation energies were on average 51% off the measured ones, and 9 of 10 were too high. That misses our mark for the values. In tests, a final mesh 1.6 times as dense moved 9 solution energies by 0.03 eV on average (0.9% of their size, and 0.06 eV at most). Cells of twice the size moved 15 solution energies by 0.05 eV on average (1.4% of their size, and 0.19 eV at most). VASP in our DFT code's place moved 9 solution energies by 0.01 eV on average (0.3% of their size, and 0.03 eV at most).", "doubts": ["Some of these results are doubtful; see the notes after them."], "host": {"name": "NbC", "structure": "rock salt", "space_group": "Fm-3m (225)", "r²SCAN lattice constants, Å": [4.482, 4.482, 4.482], "r²SCAN bulk modulus, GPa": 311, "supercell": "128 sites, at least 12.68 Å from their images", "formation energy, eV per atom": {"r²SCAN": -0.69, "PBEsol": -0.63, "RPBE": -0.61, "optB86b-vdW": -0.65}, "r²SCAN mean Bader charges, e": {"Nb": 1.85, "C": -1.85}, "r²SCAN chemical potentials, in eV from the pure elements'": {"Nb-rich (where C vacancies cost nothing)": {"Nb": -1.32, "C": -0.06}, "C-rich": {"Nb": -1.38, "C": 0.0}}}, "sites": {"on the Nb site": {"solution energy, eV": {"against pure Nb": {"r²SCAN": 4.02, "PBEsol": 4.14, "RPBE": 3.88, "optB86b-vdW": 3.91}, "Nb-rich (where C vacancies cost nothing)": {"r²SCAN": 2.7, "optB86b-vdW": 2.73}, "C-rich": {"r²SCAN": 2.64, "optB86b-vdW": 2.6}}, "agreement": "r²SCAN, PBEsol, RPBE and optB86b-vdW put its value against pure Nb from 3.88 to 4.14 eV, a spread of 6% of r²SCAN's value.", "in r²SCAN": {"guest's nearest atoms' distances, Å": {"C": [2.41, 2.41, 2.41, 2.41, 2.41, 2.41]}, "guest's Bader charge, e": 1.47, "guest's Bader volume, Å³": 15.4, "guest's moment, μB": 0.0, "relaxation volume, Å³": 13.8, "those distances in the perfect crystal, Å": {"C": [2.24, 2.24, 2.24, 2.24, 2.24, 2.24]}, "guest's distance from the site, Å": 0.0, "largest move of a host atom, Å": 0.17, "strain energy of the fixed cell, eV": 0.13, "atoms around the guest (x y z from it, Å)": "C -0.01 -2.41 -0.01; C -2.41 -0.01 -0.01; C -0.01 -0.01 -2.41; C 2.41 0.01 0.01; C 0.01 0.01 2.41; C 0.01 2.41 0.01; Nb 0.01 -2.29 -2.29; Nb 2.29 -0.01 2.29; Nb -0.01 2.29 2.29; Nb -2.29 -2.29 0.01; Nb -2.29 0.01 -2.29; Nb 2.29 2.29 -0.01; Nb 0.00 2.29 -2.29; Nb -2.29 0.00 2.29; Nb -2.29 2.29 0.00; Nb 2.29 -2.29 0.00; Nb 2.29 0.00 -2.29; Nb 0.00 -2.29 2.29"}}}, "compared": {"Nb-rich (where C vacancies cost nothing)": {"each route's highest saddle over the guest on its lowest site, eV": {"by Nb vacancies": {"r²SCAN": 6.89, "optB86b-vdW": 7.29}}}, "C-rich": {"each route's highest saddle over the guest on its lowest site, eV": {"by Nb vacancies": {"r²SCAN": 6.82, "optB86b-vdW": 7.17}}}}, "notes_on_the_results": {"doubts": ["In PBEsol and RPBE, unlike r²SCAN, this ideal crystal would gain by forming vacancies or its elements at any chemical potentials, so they have no values at the limits. In PBEsol that may come only from a slight distortion of the perfect supercell.", "In r²SCAN the guest and a vacancy on the Nb sites still repel by 0.25 eV when 5.49 Å apart. If that comes from the cell's size, that site's solution, binding and activation energies are off by up to as much.", "The route by Nb vacancies has doubts, which its own record lists."]}, "run_times": ["r²SCAN relaxation of the perfect supercell, in our DFT code (128 atoms): 99 s on 16 vCPUs (AMD EPYC).", "r²SCAN single points at the full cutoff, on the fine mesh with a search for lower electronic states, and on the coarse mesh, in our DFT code (128 atoms): 658 s on 16 vCPUs (AMD EPYC).", "single points in PBEsol, RPBE, optB86b-vdW, in our DFT code (128 atoms): 96 s on 8 vCPUs (AMD EPYC).", "relaxations of a reference crystal or molecule in each functional, in our DFT code, 8 runs (1 to 8 atoms): 4 to 21 s each on 8 vCPUs (AMD EPYC).", "a search for single sites' forms with the learned potential PET-OMat-S 1.0, which only proposes structures (128 atoms): 60 s on 4 vCPUs (AMD EPYC).", "r²SCAN relaxations of one site, in our DFT code (128 atoms): 122 s on 8 vCPUs (AMD EPYC 9755).", "r²SCAN single points at the full cutoff, on the fine mesh with a search for lower electronic states, and on the coarse mesh, in our DFT code (128 atoms): 29 s on one H100.", "single points in PBEsol, RPBE, optB86b-vdW, in our DFT code (128 atoms): 18 s on one H100."]}